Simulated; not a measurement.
{"formula": "BaV2SiO8", "space_group": "P-3", "property": "elastic stiffness", "method": {"name": "r²SCAN, from the stresses under strains of about 1% with the atoms relaxed, at 0 K", "program": "dft", "known_error": "In our tests of r²SCAN on semiconductors and insulators without moments, the bulk modulus was typically 6% from the measured one (167 crystals), and the shear modulus 4%, mostly too high (57)."}, "notes": ["The constants are the independent ones, in Voigt's notation, with x along a and y in the plane of a and b.", "The first three moduli are a polycrystal's, as Hill's means of Reuss's and Voigt's bounds, and they give the sound speeds and the Debye temperature. The hydrostatic bulk modulus is a single crystal's, in the limit of zero pressure. The minimum conductivity is Cahill's estimate of what vibrations alone would carry in the same solid fully disordered, at high temperature, and isn't the crystal's.", "An elastically stable crystal can still have unstable vibrations.", "The remaining notes are on the crystal's structure and ground state.", "In our tests on thirteen oxides of pentavalent V, the gap in r²SCAN was from 13% narrower than the measured one to 30% wider, and more often wider."], "structure": {"cell": {"a": 5.181, "c": 7.133}, "sites": [["Ba", "1a", 0, 0, 0], ["V", "2d", "1/3", "2/3", 0.285], ["Si", "1b", 0, 0, 0.5], ["O", "2d", "1/3", "2/3", 0.0532], ["O", "6g", 0.0841, 0.3065, 0.3522]], "relaxed_in": "r²SCAN", "starting_structure": "a calculated one from the Alexandria database"}, "values": {"bulk_modulus_GPa": 41.4, "shear_modulus_GPa": 42.0, "young_modulus_GPa": 94.2, "poisson_ratio": 0.12, "elastically_stable": true, "elastic_constants_GPa": {"C11": 91.2, "C12": -9.9, "C13": 32.2, "C33": 97.0, "C44": 48.4, "C14": 4.4, "C15": 3.2}, "density_g_per_cm3": 3.96, "hydrostatic_bulk_modulus_GPa": 39.7, "bulk_modulus_bounds_GPa": [39.7, 43.2], "shear_modulus_bounds_GPa": [39.6, 44.5], "universal_anisotropy_index": 0.71, "bulk_over_shear_modulus": 0.99, "young_moduli_along_x_y_z_GPa": [74.9, 74.9, 71.5], "linear_compressibilities_along_x_y_z_per_TPa": [11.1, 11.1, 2.91], "longitudinal_sound_speed_km_per_s": 4.96, "transverse_sound_speed_km_per_s": 3.26, "mean_sound_speed_km_per_s": 3.57, "debye_temperature_K": 443, "minimum_lattice_thermal_conductivity_W_per_m_K": 1.1}, "ground_state": {"method": "r²SCAN", "program": "dft", "energy_above_hull_meV_per_atom": 36, "magnetic_order": "none"}, "run_times": {"this_property": ["r²SCAN relaxation in a fixed cell for the elastic constants, 5 runs (12 atoms, 150 k-points): from 3 s (1 step) to 45 s (5 steps) on 16 vCPUs, summing to 92 s."]}}